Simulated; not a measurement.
{"formula": "MnFe2O4", "space_group": "Fd-3m", "property": "the elastic constants, and the bulk, shear and Young's moduli", "method": {"name": "small strains, starting from the crystal as relaxed in vdW-DF2", "program": "VASP 6.6.1", "run_in": "vdW-DF2", "as_run": ["VASP strained the relaxed crystal, in vdW-DF2."], "in_general": "The cell is strained slightly along each independent direction, its atoms are relaxed, and the elastic constants are read from the stresses, in the ground state's own method and magnetic order. The moduli are Hill's means for a dense polycrystal at 0 K. They say how a perfect crystal gives at first, and nothing of when it yields or breaks. Our DFT code, VASP or ABINIT gives the forces and stresses, and our own scripts fit the constants to them. Outside our DFT code they also relax the atoms, and they correct VASP's stress for its cutoff.", "caveats": ["The ground state's runs didn't search the filling of the open d or f shell, so a state of lower energy, perhaps with a gap, may have been missed.", "It is calculated as a normal spinel, with all the Mn on the tetrahedral sites. Real samples are partly inverted."]}, "notes": ["VASP strained the relaxed crystal, in vdW-DF2."], "structure": {"origin_choice": 2, "cell": {"a": 8.599}, "sites": [["Mn", "8a", 0.125, 0.125, 0.125], ["Fe", "16d", 0.5, 0.5, 0.5], ["O", "32e", 0.2553, 0.2553, 0.2553]], "relaxed_in": "vdW-DF2", "starting_structure": "a measured one from the Crystallography Open Database"}, "values": {"bulk_modulus_in_GPa": 141, "shear_modulus_in_GPa": 52, "Young's_modulus_in_GPa": 139}, "notes_on_the_results": {"notes": ["Elastic constants in GPa (atoms relaxed under strains of about 2%): C₁₁ = 187, C₁₂ = 118, C₄₄ = 68.4.", "A polycrystal, by Hill's mean: bulk modulus 141 GPa, shear modulus 51.9 GPa, Young's modulus 139 GPa, Poisson's ratio 0.34."]}, "run_times": {"this_calculation": ["The learned potential PET-OMat, finite-difference Hessian to precondition DFT's relaxation, 3 runs (14 atoms): 9 to 10 s each on 4 vCPUs (Intel Xeon), summing to 29 s.", "VASP, vdW-DF2 relaxation in a fixed cell for the elastic constants, 3 runs (14 atoms, 10×10×10 k-mesh, spin-polarised): from 8.5 min (2 steps) to 81 min (6 steps) on 16 vCPUs (AMD EPYC), summing to 2.3 h.", "Together these used 37 vCPU-hours."]}}